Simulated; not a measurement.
{"formula": "V5Al8", "space_group": "Cm", "property": "magnetic ground state among collinear orders", "method": {"name": "r²SCAN", "program": "dft", "known_error": "On metals of V to Ni other than oxides and halides in our tests, it told rightly whether a magnet has a net moment or is an antiferromagnet in 82 of 96, made strong magnets' net moments 14% too large on average, and gave moments to 13 of 22 that have no magnetic order. Its competing phases and elements may have used any of our builds. Put on one zero, their energies agreed within 0.13 meV per atom in nine of ten, but about one magnetic run in fifty ended in another state."}, "notes": ["The moments are spins alone, and a site's is that within a sphere whose radius is about 0.4 of its atom's shortest bond.", "A label such as V1 counts that element's sites, in the structure's order.", "The polarisation is averaged over about 0.1 eV.", "Moments that are too large can reverse the polarisation's sign, as they do in iron.", "In our tests r²SCAN made most magnetic metals' net moments too large, a few by over half. A weak moment can be several times too large, and even a large one may not be real."], "caution": "Some of these results are doubtful; see the notes after them.", "structure": {"cell": {"a": 9.098, "b": 13.03, "c": 7.912, "beta": 124.42}, "sites": [["V", "2a", 0, 0, 0], ["V", "2a", 0.0078, 0, 0.4713], ["V", "2a", 0.2105, 0, 0.8741], ["V", "2a", 0.6622, 0, 0.3337], ["V", "4b", 0.1741, 0.1656, 0.6732], ["V", "4b", 0.3273, 0.3281, 0.3135], ["V", "4b", 0.3989, 0.4009, 0.6712], ["Al", "2a", 0.3479, 0, 0.2683], ["Al", "2a", 0.3557, 0, 0.6666], ["Al", "2a", 0.6469, 0, 0.6673], ["Al", "2a", 0.7545, 0, 0.0783], ["Al", "4b", 0.0679, 0.3225, 0.4035], ["Al", "4b", 0.1273, 0.133, 0.3139], ["Al", "4b", 0.1766, 0.1768, 0.0204], ["Al", "4b", 0.3196, 0.3254, 0.9308], ["Al", "4b", 0.447, 0.2042, 0.6538], ["Al", "4b", 0.4885, 0.1306, 0.0179]], "relaxed_in": "r²SCAN", "starting_structure": "a calculated one from the Alexandria database"}, "values": {"magnetic_order": "ferrimagnetic", "kind_of_order_is_decided_in_this_method": false, "net_moment_μB_per_formula_unit": 0.66, "magnetisation_T": 0.04, "site_moments_μB": {"V1": 0.26, "V2": -0.37, "V3": -0.25, "V4": -0.06, "V5": 0.19, "V6": 0.97, "V7": -0.27}, "spin_polarisation_at_fermi_level_percent": 8, "list_of_orders": [{"order": "the ground state's order (spins opposed in all of the V2–V6 pairs at 2.64 Å, none of the V6–V6 pairs at 4.48 Å, none at 4.98 Å and none at 6.84 Å)", "energy_meV_per_magnetic_atom": 0}, {"order": "spins opposed in all of the V2–V6 pairs at 2.64 Å, none of the V6–V6 pairs at 4.48 Å, all at 4.98 Å and all at 6.84 Å (0.2 to 0.7 μB on V)", "energy_meV_per_magnetic_atom": 3.2}, {"order": "spins opposed in all of the V2–V6 pairs at 2.64 Å, none of the V6–V6 pairs at 4.48 Å, all at 4.98 Å and none at 6.84 Å (0.2 to 0.5 μB on V)", "energy_meV_per_magnetic_atom": 6.8}]}, "ground_state": {"method": "r²SCAN", "program": "dft", "energy_above_hull_meV_per_atom": 96}, "notes_on_the_results": {"notes": ["By their coarse meshes of k-points, the list's energies can be several meV off.", "Another structure of this formula, one from the Materials Project in space group Fmm2, lies 52 meV per atom below the crystal.", "The magnetic order is undecided, since the lowest states are too close to rank with confidence. One of them has opposed spins and no net moment, and the values are for another. DFT often gives a metal weak moments that the real one lacks, so this one's may not be real.", "No state is clearly lower than this one, of those found from 11 collinear starts. The list's distances and energies, per magnetic atom, are from rougher runs with fewer k-points, on the structure relaxed from parallel spins. Some spins of a parallel start turned over by themselves, so there is no relaxed parallel state to compare with. The list leaves out further states, from +7.7 up. The atoms that count as magnetic here are 1/5 of the V."]}}